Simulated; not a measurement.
{"formula": "MoPt2Ge2Si", "space_group": "Pmc2_1", "property": "band gap", "method": {"name": "HSE06, without phonons or spin–orbit coupling", "program": "dft", "known_error": "In our tests HSE06 closed several narrow gaps, of up to 0.3 eV, and an optical one of 0.75 eV. A zero can also be false where the real crystal has a lower symmetry."}, "structure": {"cell": {"a": 3.544, "b": 9.417, "c": 5.591}, "sites": [["Mo", "2a", 0, 0.1015, 0], ["Pt", "2a", 0, 0.2047, 0.4952], ["Pt", "2b", 0.5, 0.4628, 0.4972], ["Ge", "2a", 0, 0.3775, 0.1665], ["Ge", "2b", 0.5, 0.2745, 0.8125], ["Si", "2b", 0.5, 0.0626, 0.326]], "relaxed_in": "r²SCAN", "starting_structure": "a calculated one from the Open Quantum Materials Database"}, "values": {"band_gap_eV": 0.0, "band_gap_with_spin_orbit_eV": null}, "ground_state": {"method": "r²SCAN", "program": "dft", "energy_above_hull_meV_per_atom": 1, "band_gap_eV": 0.0, "band_gap_with_spin_orbit_eV": 0.0, "magnetic_order": "none"}, "notes_on_the_results": {"notes": ["HSE06 with spin–orbit coupling wasn't run, since so plain a metal would have no gap with it either."]}, "run_times": {"this_property": ["HSE06 single point with band energies (12 atoms, 96 k-points, bands at 6 k-points): 42 s on 16 vCPUs (AMD EPYC)."]}}